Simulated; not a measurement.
{"formula": "CdC12N2H10Br2", "space_group": "P-1", "property": "band gap", "method": {"name": "HSE06, without phonons or spin–orbit coupling, but for the values that name the coupling", "program": "dft", "known_error": "In our tests on 150 semiconductors to which it gave 1 to 4 eV, HSE06 missed the measured gap by 0.3 eV on average, and was up to about 1 eV too narrow in ionic ones."}, "values": {"band_gap_eV": 3.19, "gap_type": "direct", "valence_top_at": "Γ", "conduction_bottom_at": "Γ", "least_direct_gap_eV": 3.19, "band_gap_with_spin_orbit_eV": 3.16}, "structure": {"cell": {"a": 3.866, "b": 8.739, "c": 9.343, "alpha": 77.65, "beta": 86.9, "gamma": 82.24}, "sites": [["N", "2i", 0.0608, 0.8333, 0.8277], ["H", "2i", 0.1381, 0.3499, 0.0294], ["H", "2i", 0.1403, 0.5176, 0.2108], ["H", "2i", 0.176, 0.6258, 0.3904], ["H", "2i", 0.2823, 0.8492, 0.4724], ["H", "2i", 0.2613, 1.003, 0.6696], ["Cd", "1a", 0, 0, 0], ["C", "2i", 0.0447, 0.3107, 0.141], ["C", "2i", 0.0653, 0.5687, 0.4943], ["C", "2i", 0.0467, 0.4035, 0.2435], ["C", "2i", 0.068, 0.6528, 0.6122], ["C", "2i", 0.1862, 0.8012, 0.5819], ["C", "2i", 0.1757, 0.8869, 0.6908], ["Br", "2i", 0.5285, 0.8109, 0.1658]], "relaxed_in": "r²SCAN+rVV10", "starting_structure": "a measured one from the Crystallography Open Database"}, "ground_state": {"method": "r²SCAN+rVV10", "program": "dft", "energy_above_hull_meV_per_atom": 191, "band_gap_eV": 2.48, "magnetic_order": "none"}, "notes_on_the_results": {"notes": ["The gap with spin–orbit coupling is HSE06's, less the 0.03 eV that the coupling takes from the gap in r²SCAN on this structure."]}, "run_times": {"this_property": ["HSE06 single point with band energies (27 atoms, 36 k-points, bands at 5 k-points): 28 s on 16 vCPUs (AMD EPYC).", "r²SCAN single point (27 atoms, 36 k-points): 16 s on 4 vCPUs (AMD EPYC).", "r²SCAN single point (27 atoms, 144 k-points): 15 s on 16 vCPUs (AMD EPYC).", "r²SCAN single point with band energies, 2 runs (27 atoms, 36 k-points): 7 s (bands at 14 k-points) and 16 s (bands at 116 k-points) on 16 vCPUs (AMD EPYC).", "r²SCAN+SOC single point with band energies (27 atoms, 36 k-points, with a search for the band edges over many further k-points): 13 s on 16 vCPUs (AMD EPYC).", "Together these used 22 vCPU-minutes.", "Of these, the runs added for a study of the band edges with spin–orbit coupling (methods run: r²SCAN, r²SCAN+SOC) used 15 vCPU-minutes.", "A calculation may also rest on runs that weren't added for it."]}}